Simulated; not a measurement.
{"formula": "Ca3Zn2Si2", "space_group": "C2/m", "property": "orbital make-up of the electronic states", "method": {"name": "r²SCAN, with Löwdin's projections of the states", "program": "our DFT code", "known_error": "In our tests on 61 crystals, our DFT code and VASP agreed within 0.05 eV on a centre and 1 point on a share nine times in ten, but another choice of orbitals often changes a share by 10 to 60% of itself, and typically moves a centre by 0.1 eV, or by 0.3 for an early metal's d and 0.7 for a metal's p."}, "notes": ["Our DFT code projects the states on free atoms' orbitals, made orthogonal by Löwdin's method, and our own script averages over energy, so counts and shares are approximate.", "A shell's centre is the mean energy of the middle 80% of its filled states, over all its element's atoms, and its marks are the means around their 10% and 90% points. Its count includes its share of the bonds, so a formally empty shell has one too.", "In our tests against measurement (in arXiv:1505.05245 and arXiv:2007.11150), r²SCAN put the d states of Zn and Cd 1.6 to 3.2 eV too high.", "Energies are from the Fermi level, and states are counted down to −17 eV. A shell may have gaps between its marks, so its centre is a mean and needn't be a level. Weight in a distant band can pull a mark far out, and the centre too.", "Densities of states are of both spins, and are converged to about 5%, except beside narrow peaks and in dips. Those at the Fermi level are averaged over about 0.1 eV, so beside a steep edge they take in its tail.", "The rest of the states lies in shells that aren't named, such as most elements' outer s, or in no orbital, as between the atoms. Most metals' empty p shells aren't projected on, so their neighbours' counts and shares take in part of that weight.", "The empty d shell of Ca is projected on for the shares, and not for the counts.", "The d shell of Ca is wide enough to take in part of the neighbours' states, so its weight at the Fermi level can be too high."], "structure": {"cell": {"a": 10.718, "b": 4.508, "c": 7.016, "beta": 109.18}, "sites": [["Ca", "2a", 0, 0, 0], ["Ca", "4i", 0.1685, 0, 0.62], ["Zn", "4i", 0.3088, 0, 0.0676], ["Si", "4i", 0.4731, 0, 0.6613]], "relaxed_in": "r²SCAN", "starting_structure": "a calculated one from the Alexandria database"}, "values": {"filled_shells": {"Zn 3d": {"electrons_per_atom": 10.0, "centre_eV": -7.56, "lower_mark_eV": -7.9, "upper_mark_eV": -7.2}, "Si 3p": {"electrons_per_atom": 4.0, "centre_eV": -2.18, "lower_mark_eV": -5.1, "upper_mark_eV": -0.7}}, "states_at_the_fermi_level_per_eV_per_atom": 0.41, "mean_states_per_eV_per_atom_in_ranges_from_the_fermi_level": {"−1.5 to 0 eV": 0.43, "−0.3 to 0 eV": 0.35, "0 to 0.3 eV": 0.47, "0 to 1.5 eV": 0.48}, "shares_at_the_fermi_level_percent": {"Ca 3d": 40, "Si 3p": 25, "the rest": 34}, "states_at_the_fermi_level_per_eV_per_atom_of_its_element": {"Ca 3d": 0.38, "Zn 3d": 0.006, "Si 3p": 0.36}}, "ground_state": {"method": "r²SCAN", "program": "our DFT code", "energy_above_hull_meV_per_atom": 71, "magnetic_order": "none"}, "notes_on_the_results": {"notes": ["Within 1.5 eV of the Fermi level the density of states, per eV and atom and averaged over about 0.1 eV, is highest (0.57) at −0.90 eV. Within 1.5 eV of the Fermi level it is lowest (0.26) at −0.35 eV."]}, "run_times": {"this_property": ["Our DFT code, r²SCAN single point with density of states, 2 runs (7 atoms, 486 k-points, 2,560-point k-mesh for the density of states): 23 to 27 s each on 16 vCPUs (AMD EPYC).", "Of these, the runs added for the analysis of the shells (methods run: r²SCAN) used 7.2 vCPU-minutes.", "Of these, the runs added for the analysis of the Fermi level (methods run: r²SCAN) used 6.1 vCPU-minutes.", "A calculation may also rest on runs that weren't added for it."]}}